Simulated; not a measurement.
{"formula": "SrIr2P2", "space_group": "P3_221", "property": "lattice thermal conductivity", "of": {"temperature_K": 600}, "method": {"name": "the phonons' Boltzmann equation with three-phonon, four-phonon and isotope scattering, and wave-like tunnelling between branches, on forces from r²SCAN", "program": "The DFT code, phono3py 4.13 and FourPhonon 1.3, with our own scripts for the force constants", "known_error": "In our test of r²SCAN near 300 K on 44 crystals that are bonded in three dimensions, it lay typically 13% above single crystals' measured values and 50% above polycrystals', and one in ten was off by a factor of 2."}, "notes": ["The crystal is taken as perfectly ordered, and any mixing of its elements on one kind of site, as in a solid solution, would usually lower the conductivity, and greatly if their masses differ widely.", "The conductivity is a mean over directions, for the perfect lattice as it is at 0 K, whether or not that survives to this temperature.", "The force constants were fitted to the forces in 92 randomly displaced supercells, with Born charges found by perturbation theory with r²SCAN.", "The strongest bonds set the cubic forces' share, which says little of a loosely held atom.", "The carriers' medians are weighted by the heat that each mode carries, and that of the free path needn't be the product of the other two. These medians follow whichever modes still carry the heat, so more scattering can raise them.", "Branches are counted from the lowest at each wavevector.", "The phonons' mesh has 567 wavevectors, and a listed mode's share of the heat is that of all its equivalent wavevectors together. The modes nearest Γ also stand for the longer waves that the mesh misses, so their shares, and those of the lowest frequencies, depend on the mesh.", "Tunnelling between branches is in the conductivity, and is left out of the shares of the heat and of the medians.", "The grains' walls are taken to scatter every phonon. The values by axis within one grain have the bulk crystal's tunnelling.", "An element's sites are numbered in the order in which the structure lists them.", "Wavevectors q are in the reciprocal axes of the conventional cell.", "The values leave out spin–orbit coupling.", "The remaining notes are on the crystal's structure and ground state.", "The ground state's two gaps alone don't show whether spin–orbit coupling has inverted the bands.", "With spin–orbit coupling a gap in r²SCAN is usually too narrow, unless the bands are inverted, so it needn't be nearer the real one than the gap without."], "caution": "The crystal's structure or ground state is in some doubt; see the notes after the results.", "structure": {"cell": {"a": 6.729, "c": 7.11}, "sites": [["Sr", "3a", 0.3997, 0, "2/3"], ["Ir", "3a", 0.8707, 0, "2/3"], ["Ir", "3b", 0.4902, 0, "1/6"], ["P", "6c", 0.1232, 0.7839, 0.0422]], "relaxed_in": "r²SCAN", "starting_structure": "a calculated one from the Materials Project"}, "values": {"conductivity_W_per_m_K": 3.2, "conductivity_by_axis_W_per_m_K": {"a": 2.6, "b": 2.6, "c": 4.5}, "isotopically_pure_conductivity_W_per_m_K": 3.3, "conductivity_in_100_nm_grains_W_per_m_K": 2.3, "conductivity_by_axis_within_one_100_nm_grain_W_per_m_K": {"a": 1.8, "b": 1.8, "c": 3.3}, "frequency_below_which_heat_is_carried_in_100_nm_grains_cm-1": {"50%": 59, "90%": 108}, "percent_of_heat_by_the_lowest_three_branches_in_100_nm_grains": 67, "lattice_thermal_diffusivity_mm2_per_s": 1.5, "isochoric_heat_capacity_MJ_per_m3_K": 2.16, "heat_carriers": {"median_free_path_nm": 29, "median_speed_km_per_s": 2.3, "median_lifetime_ps": 12, "percent_of_heat_capacity_that_carries_half_the_heat": 0.93}, "frequency_below_which_heat_is_carried_cm-1": {"50%": 49, "90%": 100}, "percent_of_heat_by_frequency_cm-1": {"0 to 20": 7, "20 to 40": 26, "40 to 60": 29, "60 to 80": 16, "80 to 100": 11, "100 to 120": 5, "over 120": 5}, "percent_of_heat_by_branch": {"1": 23, "2": 24, "3": 28, "4": 6, "5": 6, "6": 3, "7 to 45": 10}, "modes_that_carry_the_most_heat": [{"branch": 3, "at": "q = (1/9, 0, 0)", "equivalent_wavevectors": 6, "frequency_cm-1": 29, "speed_km_per_s": 4.4, "lifetime_ps": 35, "percent_of_heat": 6.0}, {"branch": 3, "at": "q = (0, 1/9, 1/7)", "equivalent_wavevectors": 6, "frequency_cm-1": 44, "speed_km_per_s": 4.6, "lifetime_ps": 18, "percent_of_heat": 3.1}, {"branch": 3, "at": "q = (1/9, 0, 1/7)", "equivalent_wavevectors": 6, "frequency_cm-1": 46, "speed_km_per_s": 4.7, "lifetime_ps": 17, "percent_of_heat": 3.0}, {"branch": 3, "at": "q = (1/9, 1/9, 1/7)", "equivalent_wavevectors": 12, "frequency_cm-1": 59, "speed_km_per_s": 4.0, "lifetime_ps": 14, "percent_of_heat": 2.8}, {"branch": 2, "at": "q = (1/9, 0, 0)", "equivalent_wavevectors": 6, "frequency_cm-1": 18, "speed_km_per_s": 2.8, "lifetime_ps": 40, "percent_of_heat": 2.7}, {"branch": 3, "at": "q = (0, 0, 1/7)", "equivalent_wavevectors": 2, "frequency_cm-1": 34, "speed_km_per_s": 5.0, "lifetime_ps": 29, "percent_of_heat": 2.5}, {"branch": 1, "at": "q = (1/9, 0, 0)", "equivalent_wavevectors": 6, "frequency_cm-1": 13, "speed_km_per_s": 2.1, "lifetime_ps": 64, "percent_of_heat": 2.5}, {"branch": 3, "at": "q = (1/9, 1/9, 0)", "equivalent_wavevectors": 6, "frequency_cm-1": 48, "speed_km_per_s": 4.0, "lifetime_ps": 18, "percent_of_heat": 1.9}], "heat_capacity_weighted_anharmonic_linewidth_percent_of_frequency": 1.7, "cubic_forces_at_classical_thermal_displacements_percent_of_harmonic": 23, "four_phonon_percent_of_heat_carrying_phonons_scattering": 6, "tunnelling_percent_of_conductivity": 5}, "ground_state": {"method": "r²SCAN", "program": "dft", "energy_above_hull_meV_per_atom": 0, "magnetic_order": "none"}, "notes_on_the_results": {"notes": ["The conductivity would be 7% higher without four-phonon scattering, and unchanged in the relaxation-time approximation.", "Our own correction for the longest sound waves, which phono3py's mesh samples poorly, gives 12% of the conductivity.", "Tunnelling isn't calculated again for the mean values without four-phonon scattering, with one isotope of each element and in grains, but is held at 0.16 W/(m K).", "By the fitted force constants, the lowest optical mode at Γ is 97 cm⁻¹, moving the atoms mostly perpendicular to c, with 92% of its kinetic energy on Ir (61% on Ir2 and 31% on Ir1); and the lowest mode of the waves that double the cell, at A, is 51 cm⁻¹, moving the atoms mostly perpendicular to c, with 85% of its kinetic energy on Ir (67% on Ir2 and 19% on Ir1).", "A separate calculation of its harmonic spectrum, by frozen waves, found no imaginary mode at its own wavevectors.", "The remaining notes are on the crystal's structure and ground state.", "In r²SCAN, a gap as narrow as this crystal's is often half the real one, or less."]}, "run_times": {"this_property": ["Drawing of randomly displaced supercells: 2 s on 4 vCPUs (AMD EPYC).", "r²SCAN single point, 96 runs: from 25 s (45 atoms, 3×3×3 k-mesh) to 2.3 min (75 atoms, 36 k-points) on 16 vCPUs (AMD EPYC), summing to 92 min.", "r²SCAN DFPT permittivity and Born charges with their ground state (15 atoms, 144 k-points, further k-points of its own for the field's response): 2.0 min on 16 vCPUs (AMD EPYC).", "phono3py and FourPhonon, phonon Boltzmann transport with three-phonon scattering and randomly sampled four-phonon processes, after a fit of force constants to given forces (15 atoms, 567 three-phonon q-points): 4.7 min on 16 vCPUs (AMD EPYC).", "Together these used 26 vCPU-hours."]}}